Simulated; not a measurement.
{"series": "The ions of MoCl₃₋ₙ(NMe2)ₙ, in the gas", "what_changes": "the number of Cl ligands that NMe2 replaces, n", "about": "These values are gathered from the members' own records, and the series may have further members that aren't given here. A pair of members is compared in the methods that have both. The methods disagree on it if two put it in opposite orders, each by more than any stated margin, and it's otherwise too close to tell if one is within that margin. Signs are counted likewise. A percentage is null where the mean size is within the margin. Agreement between methods doesn't show that they're right.", "quantities": [{"quantity": "the vertical ionisation energy, in eV", "methods_and_checks": ["Single points in PySCF, in a triple-zeta basis with diffuse functions (quadruple zeta for CCSD(T)), on ωB97X-D3(BJ) structures, with a shared spin–orbit shift and, unless the value is vertical, zero-point energy. A member may never have been made. The check that follows covers only the members that are marked as within it. On 24 measured vertical ionisation energies of transition metals' compounds (d⁰ and d¹⁰ halides and oxides, metallocenes and two carbonyls), ωB97M-V is off by a mean of 0.22 eV (2.3%), which passes the limit of 5% that was set beforehand, as do its trends."], "members": [{"member": "MoCl3", "ωB97M-V": 9.31, "PBE0-D3(BJ)": 9.18, "r²SCAN-D4": 8.9, "B2GP-PLYP-D3(BJ)": 9.03, "CCSD(T)": 9.13}, {"member": "MoCl2(NMe2)", "note": "In the reference determinant of B2GP-PLYP-D3(BJ), MoCl2(NMe2)⁺ at the neutral's structure is a mixture of spins (⟨S²⟩ is 2.21, against 2.00 for a pure triplet), which makes B2GP-PLYP-D3(BJ) less sure.", "ωB97M-V": 8.22, "PBE0-D3(BJ)": 8.08, "r²SCAN-D4": 7.83, "B2GP-PLYP-D3(BJ)": 8.09, "CCSD(T)": 8.07}, {"member": "Mo(NMe2)3", "note": "In r²SCAN-D4, Mo(NMe2)3⁺ at the neutral's structure slid away from the electronic state that it started in.", "ωB97M-V": 7.18, "PBE0-D3(BJ)": 7.1, "r²SCAN-D4": 6.55, "B2GP-PLYP-D3(BJ)": 7.04}], "agreement": {"margin": 0.05, "all methods": {"on_each_member's_sign": {"agree": 3, "disagree": 0}, "on_each_pair's_order": {"agree": 3, "disagree": 0}}, "PBE0-D3(BJ) against ωB97M-V": {"on_each_member's_sign": {"agree": 3, "disagree": 0}, "on_each_pair's_order": {"agree": 3, "disagree": 0}, "mean_difference": -0.117, "mean_absolute_difference_as_percent_of_the_mean_size": 1.4, "mean_absolute_difference_in_changes_between_members_as_percent_of_their_mean_size": 2.8}, "r²SCAN-D4 against ωB97M-V": {"on_each_member's_sign": {"agree": 3, "disagree": 0}, "on_each_pair's_order": {"agree": 3, "disagree": 0}, "mean_difference": -0.477, "mean_absolute_difference_as_percent_of_the_mean_size": 5.8, "mean_absolute_difference_in_changes_between_members_as_percent_of_their_mean_size": 11.3}, "B2GP-PLYP-D3(BJ) against ωB97M-V": {"on_each_member's_sign": {"agree": 3, "disagree": 0}, "on_each_pair's_order": {"agree": 3, "disagree": 0}, "mean_difference": -0.183, "mean_absolute_difference_as_percent_of_the_mean_size": 2.2, "mean_absolute_difference_in_changes_between_members_as_percent_of_their_mean_size": 7.0}, "CCSD(T) against ωB97M-V": {"on_each_member's_sign": {"agree": 2, "disagree": 0}, "on_each_pair's_order": {"agree": 1, "disagree": 0}, "mean_difference": -0.165, "mean_absolute_difference_as_percent_of_the_mean_size": 1.9, "mean_absolute_difference_in_changes_between_members_as_percent_of_their_mean_size": 2.8}}}, {"quantity": "the adiabatic ionisation energy, in eV", "methods_and_checks": ["Single points in PySCF, in a triple-zeta basis with diffuse functions (quadruple zeta for CCSD(T)), on ωB97X-D3(BJ) structures, with a shared spin–orbit shift and, unless the value is vertical, zero-point energy. A member may never have been made. Each ion has the lowest form that any start reached. Other isomers weren't searched for, and may lie lower. The check that follows covers only the members that are marked as within it. On 23 measured adiabatic ionisation energies of transition metals' compounds (small oxides, carbonyls, Cp compounds and three monofluorides), ωB97M-V is off by a mean of 0.22 eV (2.9%), which passes the limit of 5% that was set beforehand, as do its trends."], "members": [{"member": "MoCl3", "ωB97M-V": 9.11, "PBE0-D3(BJ)": 8.98, "r²SCAN-D4": 8.77, "B2GP-PLYP-D3(BJ)": 8.86, "CCSD(T)": 8.98}, {"member": "MoCl2(NMe2)", "note": "In the reference determinant of B2GP-PLYP-D3(BJ), MoCl2(NMe2)⁺ is a mixture of spins (⟨S²⟩ is 2.26, against 2.00 for a pure triplet), which makes B2GP-PLYP-D3(BJ) less sure.", "ωB97M-V": 7.73, "PBE0-D3(BJ)": 7.62, "r²SCAN-D4": 7.45, "B2GP-PLYP-D3(BJ)": 7.67, "CCSD(T)": 7.65}, {"member": "Mo(NMe2)3", "note": "The singlet of Mo(NMe2)3⁺ lies too close to its triplet to be sure of its spin.", "ωB97M-V": 5.76, "PBE0-D3(BJ)": 5.66, "r²SCAN-D4": 5.46, "B2GP-PLYP-D3(BJ)": 5.49}], "agreement": {"margin": 0.05, "all methods": {"on_each_member's_sign": {"agree": 3, "disagree": 0}, "on_each_pair's_order": {"agree": 3, "disagree": 0}}, "PBE0-D3(BJ) against ωB97M-V": {"on_each_member's_sign": {"agree": 3, "disagree": 0}, "on_each_pair's_order": {"agree": 3, "disagree": 0}, "mean_difference": -0.113, "mean_absolute_difference_as_percent_of_the_mean_size": 1.5, "mean_absolute_difference_in_changes_between_members_as_percent_of_their_mean_size": 0.9}, "r²SCAN-D4 against ωB97M-V": {"on_each_member's_sign": {"agree": 3, "disagree": 0}, "on_each_pair's_order": {"agree": 3, "disagree": 0}, "mean_difference": -0.307, "mean_absolute_difference_as_percent_of_the_mean_size": 4.1, "mean_absolute_difference_in_changes_between_members_as_percent_of_their_mean_size": 1.8}, "B2GP-PLYP-D3(BJ) against ωB97M-V": {"on_each_member's_sign": {"agree": 3, "disagree": 0}, "on_each_pair's_order": {"agree": 3, "disagree": 0}, "mean_difference": -0.193, "mean_absolute_difference_as_percent_of_the_mean_size": 2.6, "mean_absolute_difference_in_changes_between_members_as_percent_of_their_mean_size": 6.3}, "CCSD(T) against ωB97M-V": {"on_each_member's_sign": {"agree": 2, "disagree": 0}, "on_each_pair's_order": {"agree": 1, "disagree": 0}, "mean_difference": -0.105, "mean_absolute_difference_as_percent_of_the_mean_size": 1.2, "mean_absolute_difference_in_changes_between_members_as_percent_of_their_mean_size": 3.6}}}, {"quantity": "the adiabatic electron affinity, in eV", "methods_and_checks": ["Single points in PySCF, in a triple-zeta basis with diffuse functions (quadruple zeta for CCSD(T)), on ωB97X-D3(BJ) structures, with a shared spin–orbit shift and, unless the value is vertical, zero-point energy. A member may never have been made. Each ion has the lowest form that any start reached. Other isomers weren't searched for, and may lie lower. The check that follows covers only the members that are marked as within it. On 36 measured adiabatic electron affinities of transition metals' compounds (mostly oxides and carbonyls, with only two halides), ωB97M-V is off by a mean of 0.20 eV (9.8%), which passes the limit of 12% that was set beforehand, as do its trends."], "members": [{"member": "MoCl3", "ωB97M-V": 2.52, "PBE0-D3(BJ)": 2.4, "r²SCAN-D4": 2.31, "B2GP-PLYP-D3(BJ)": 2.39, "CCSD(T)": 2.48}, {"member": "MoCl2(NMe2)", "ωB97M-V": 1.4, "PBE0-D3(BJ)": 1.27, "r²SCAN-D4": 1.21, "B2GP-PLYP-D3(BJ)": 1.21, "CCSD(T)": 1.3}, {"member": "Mo(NMe2)3", "note": "In the reference determinant of B2GP-PLYP-D3(BJ), Mo(NMe2)3⁻ is a mixture of spins (⟨S²⟩ is 2.89, against 2.00 for a pure triplet), which makes B2GP-PLYP-D3(BJ) less sure. In B2GP-PLYP-D3(BJ), Mo(NMe2)3⁻ slid away from the electronic state that it started in.", "ωB97M-V": 0.24, "PBE0-D3(BJ)": 0.13, "r²SCAN-D4": 0.2, "B2GP-PLYP-D3(BJ)": -0.08}], "agreement": {"margin": 0.05, "all methods": {"on_each_member's_sign": {"agree": 2, "disagree": 1}, "on_each_pair's_order": {"agree": 3, "disagree": 0}}, "PBE0-D3(BJ) against ωB97M-V": {"on_each_member's_sign": {"agree": 3, "disagree": 0}, "on_each_pair's_order": {"agree": 3, "disagree": 0}, "mean_difference": -0.12, "mean_absolute_difference_as_percent_of_the_mean_size": 8.7, "mean_absolute_difference_in_changes_between_members_as_percent_of_their_mean_size": 0.9}, "r²SCAN-D4 against ωB97M-V": {"on_each_member's_sign": {"agree": 3, "disagree": 0}, "on_each_pair's_order": {"agree": 3, "disagree": 0}, "mean_difference": -0.147, "mean_absolute_difference_as_percent_of_the_mean_size": 10.6, "mean_absolute_difference_in_changes_between_members_as_percent_of_their_mean_size": 7.5}, "B2GP-PLYP-D3(BJ) against ωB97M-V": {"on_each_member's_sign": {"agree": 2, "disagree": 1}, "on_each_pair's_order": {"agree": 3, "disagree": 0}, "mean_difference": -0.213, "mean_absolute_difference_as_percent_of_the_mean_size": 15.4, "mean_absolute_difference_in_changes_between_members_as_percent_of_their_mean_size": 8.3}, "CCSD(T) against ωB97M-V": {"on_each_member's_sign": {"agree": 2, "disagree": 0}, "on_each_pair's_order": {"agree": 1, "disagree": 0}, "mean_difference": -0.07, "mean_absolute_difference_as_percent_of_the_mean_size": 3.6, "mean_absolute_difference_in_changes_between_members_as_percent_of_their_mean_size": 5.4}}}, {"quantity": "the peak of the total cross section for ionisation by electrons, in Å²", "methods_and_checks": ["The binary-encounter-Bethe (BEB) model, on PySCF's Hartree–Fock orbitals with its threshold moved to DFT's ionisation energy, or on G₀W₀'s levels from ωB97X-D3(BJ). Both have core potentials beyond Ne. On 1 measured peak cross section of a transition metal's compound, BEB on Hartree–Fock's levels is off by 0.30 Å² (2.0%), but that is too few to judge."], "members": [{"member": "MoCl3", "BEB on Hartree–Fock's levels": 13.3, "BEB on G₀W₀'s levels": 15.2}, {"member": "MoCl2(NMe2)", "BEB on Hartree–Fock's levels": 17.9, "BEB on G₀W₀'s levels": 21.0}, {"member": "Mo(NMe2)3", "BEB on Hartree–Fock's levels": 28.5, "BEB on G₀W₀'s levels": 33.8}], "agreement": {"BEB on G₀W₀'s levels against BEB on Hartree–Fock's levels": {"on_each_member's_sign": {"agree": 3, "disagree": 0}, "on_each_pair's_order": {"agree": 3, "disagree": 0}, "mean_difference": 3.43, "mean_absolute_difference_as_percent_of_the_mean_size": 17.3, "mean_absolute_difference_in_changes_between_members_as_percent_of_their_mean_size": 22.4}}}, {"quantity": "the mean static electronic polarisability, in Å³", "methods_and_checks": ["ωB97M-V without its VV10 term, in PySCF, with all electrons in x2c-TZVPPall and diffuse functions. The polarisability is the electronic part alone, from the dipole in small static fields. The check that follows covers only the members that are marked as within it. On 16 measured polarisabilities (of hydrides, halides, three metallocenes and OsO4), ωB97M-V is off by a mean of 0.31 Å³ (3.6%), which passes the limit of 6% that was set beforehand, as do its trends."], "members": [{"member": "MoCl3", "ωB97M-V": 12.4}, {"member": "MoCl2(NMe2)", "ωB97M-V": 15.9}, {"member": "Mo(NMe2)3", "ωB97M-V": 23.4}]}]}